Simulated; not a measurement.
{"reaction": "AlCl3 → AlCl2 + Cl", "what": "Loss of Cl from aluminium trichloride as a radical, in the gas", "about": "Each species is calculated as one uncharged molecule in vacuum, in its lowest form found, whatever its form in a real solid, liquid or vapour. Molecules are chosen to fill series, and some have never been made.", "series": ["Loss of Cl from MCl3 as a radical, in the gas", "Loss of X from AlCl2X as a radical, in the gas", "Loss of X from AlX3 as a radical, in the gas", "Loss of Cl from AlCl2Z as a radical, in the gas", "Loss of Cl from AlClZ2 as a radical, in the gas", "Loss of Cl from AlClₙMe₃₋ₙ as a radical, in the gas", "Loss of Cl from AlClₙ(OH)₃₋ₙ as a radical, in the gas", "Loss of Cl from AlClₙF₃₋ₙ as a radical, in the gas", "Loss of Cl from AlClₙ(NH2)₃₋ₙ as a radical, in the gas", "Loss of Cl from AlClₙ(NMe2)₃₋ₙ as a radical, in the gas", "Loss of Cl from AlClₙ(OiPr)₃₋ₙ as a radical, in the gas", "Loss of Cl from AlClₙEt₃₋ₙ as a radical, in the gas", "Loss of Cl from AlClₙH₃₋ₙ as a radical, in the gas", "Loss of Cl from AlClₙ as a radical, in the gas"], "method": {"program": "The DFT code, in Gaussian basis sets, with all electrons and scalar relativity (X2C).", "structures": "Shapes, conformers and spins were searched with the learned potential OrbMol-v2. The lowest few of each spin were then relaxed in PBE0-D3(BJ), which also gave the harmonic vibrations. That used x2c-TZVPPall on C and H, and the energies' basis on other atoms.", "energies": "Single points on those structures, each with a search for lower electronic states, in x2c-TZVPPall (quadruple zeta from K on) with added diffuse functions, and with no counterpoise correction. Open shells are unrestricted, and so is a singlet where that lowers it. Each species has the spin that is lowest in ωB97M-V, which is the main method. ωB97M(2) is a double hybrid.", "CCSD(T)": "On restricted Hartree–Fock orbitals, in x2c-TZVPPall, plus MP2's change on going to x2c-QZVPPall with added diffuse functions. Hf to Hg instead have cc-pwCVTZ-PP and cc-pwCVQZ-PP, with core potentials. The valence is correlated, with any shells just under it, and the rest is frozen. It isn't extrapolated to a complete basis.", "thermal_terms": "An ideal gas at 1 bar, of rigid rotors with PBE0-D3(BJ)'s unscaled harmonic vibrations. The entropy of modes under about 100 cm⁻¹ is damped by Grimme's formula. Only one conformer counts, so entropies and free energies of floppy molecules are rough. All the methods share these terms, and the spin–orbit shift.", "charges_and_bond_orders": "Intrinsic charges and spin populations come from the DFT code's own form of intrinsic atomic orbitals, and bond orders are Wiberg–Mayer indices in similar orbitals.", "spin_orbit_coupling": "Only degenerate radicals' first-order lowering is counted, from their PBE0 orbitals, or for a free atom from the DFT code's built-in PBE atom."}, "check_against_measurements": "This reaction counts as unchecked, as the check had too few cases like it. On 36 measured main-group bond enthalpies (nearly all to H, halogens or alkyls, and none of them to Ga or In), ωB97M-V is off by a mean of 10 kJ/mol (3.1%), and passes the marks that were set beforehand.", "check_of_the_search": "Of 139 random reactions that were searched again, with 2.5 times the effort and other random starts, 0 of 263 species and 2 of 32 saddles came out over 4 kJ/mol lower. The largest fall in a barrier was 41 kJ/mol (13%). The reaction enthalpies moved by a mean of 0.1 kJ/mol (0.04%). That leaves out 1 whose repeat hadn't ended.", "products_less_reactants": {"enthalpy_at_298_K_kJ_per_mol": {"ωB97M-V": 487.8, "PBE0-D3(BJ)": 468.3, "r²SCAN-D4": 473.1, "ωB97M(2)": 479.1, "CCSD(T)": 479.2}, "agreement": "The 5 values agree on its sign. They span 20 kJ/mol, or 4% of ωB97M-V's.", "its_parts_kJ_per_mol": {"ωB97M-V electronic energy": 494.6, "spin–orbit shift": -3.7, "PBE0-D3(BJ) zero-point energy": -5.7, "heating to 298 K": 2.6}, "PBE0-D3(BJ)_entropy_at_298_K_J_per_mol_K": 142, "ωB97M-V_Gibbs_energy_at_1_bar_kJ_per_mol": {"298 K": 446, "500 K": 417, "700 K": 388}, "D3(BJ)_dispersion's_part_of_PBE0's_value_kJ_per_mol": 4.5}, "the_broken_bond_in_PBE0-D3(BJ)": {"ligand": "Cl", "distances_Å": {"Al–Cl": 2.068}, "bond_order": 0.96, "relaxed_force_constant_N_per_m": 283, "ligand's_intrinsic_charge_e": -0.35, "ligand's_Bader_charge_e": -0.8, "electronic_energy_to_part_the_unrelaxed_fragments_kJ_per_mol": 475, "their_relaxation_afterwards_kJ_per_mol": {"the rest": -2, "the ligand": 0}}, "ceilings_on_the_rate": {"method": "A rough ceiling, as no path was searched: the equilibrium constant, times the rate at which the two products would rejoin if every collision of hard spheres 5 Å across did so, and at most kT/h. A barrier to rejoining, a change of spin or the need to line up makes the real rate lower, perhaps by powers of ten. It's the forward rate alone, in the high-pressure limit, so a small molecule at a reactor's pressure can be far slower, and a surface far faster. The rates aren't checked against measurements, and an error of 10 kJ/mol changes one 8-fold at 300 °C. The methods share their entropies, whose error can be tenfold too, and isn't in the spread.", "200 °C": {"log10_of_the_rate_per_s": {"ωB97M-V": -36.6, "PBE0-D3(BJ)": -34.4, "r²SCAN-D4": -34.9, "ωB97M(2)": -35.6, "CCSD(T)": -35.6}, "spread_across_methods_in_powers_of_ten": 2.2, "in_ωB97M-V": {"set_by": "the products' parting", "ΔH_kJ_per_mol": 488, "log10_of_the_prefactor_of_exp(−ΔH/RT)_per_s": 17.3}}, "300 °C": {"log10_of_the_rate_per_s": {"ωB97M-V": -27.2, "PBE0-D3(BJ)": -25.4, "r²SCAN-D4": -25.8, "ωB97M(2)": -26.4, "CCSD(T)": -26.4}, "spread_across_methods_in_powers_of_ten": 1.8, "in_ωB97M-V": {"set_by": "the products' parting", "ΔH_kJ_per_mol": 488, "log10_of_the_prefactor_of_exp(−ΔH/RT)_per_s": 17.3}}, "400 °C": {"log10_of_the_rate_per_s": {"ωB97M-V": -20.6, "PBE0-D3(BJ)": -19.1, "r²SCAN-D4": -19.5, "ωB97M(2)": -19.9, "CCSD(T)": -19.9}, "spread_across_methods_in_powers_of_ten": 1.5, "in_ωB97M-V": {"set_by": "the products' parting", "ΔH_kJ_per_mol": 488, "log10_of_the_prefactor_of_exp(−ΔH/RT)_per_s": 17.3}}}, "species": [{"species": "AlCl3", "name": "aluminium trichloride", "formula": "AlCl3", "spin": "singlet", "starts_relaxed": {"by the learned potential": 16, "by DFT, until clearly higher": 3}, "in_PBE0-D3(BJ)": {"bonds_to_the_centre": [{"ligand": "Cl", "count": 3, "distances_Å": {"Al–Cl": 2.068}, "bond_order": 0.96, "relaxed_force_constant_N_per_m": 283, "ligand's_intrinsic_charge_e": -0.35}], "angles_degrees": {"Cl–Al–Cl": [120]}, "centre's_charge_e": {"intrinsic": 1.05, "Bader": 2.4}, "dipole_moment_D": 0.0, "highest_filled_level_eV": -9.4, "orbital_gap_eV": 7.9, "zero_point_energy_kJ_per_mol": 12.7, "entropy_at_298_K_J_per_mol_K": 313, "strongest_harmonic_infrared_bands_[cm⁻¹,km/mol]": [[143, 14], [202, 31], [624, 345]], "atoms_Å": "Al 0.000 0.000 0.000; Cl 0.428 1.221 -1.613; Cl 1.444 -0.356 1.436; Cl -1.870 -0.864 0.178"}}, {"species": "AlCl2", "name": "aluminium dichloride", "formula": "AlCl2", "spin": "doublet", "⟨S²⟩_in_ωB97M-V": 0.751, "starts_relaxed": {"by the learned potential": 8, "by DFT, until clearly higher": 3}, "in_PBE0-D3(BJ)": {"bonds_to_the_centre": [{"ligand": "Cl", "count": 2, "distances_Å": {"Al–Cl": 2.101}, "bond_order": 1.0, "relaxed_force_constant_N_per_m": 241, "ligand's_intrinsic_charge_e": -0.36}], "angles_degrees": {"Cl–Al–Cl": [119]}, "centre's_charge_e": {"intrinsic": 0.72, "Bader": 1.63}, "centre's_intrinsic_spin_population": 0.83, "dipole_moment_D": 1.49, "highest_filled_level_eV": -6.72, "orbital_gap_eV": 3.38, "zero_point_energy_kJ_per_mol": 7.0, "entropy_at_298_K_J_per_mol_K": 290, "strongest_harmonic_infrared_bands_[cm⁻¹,km/mol]": [[144, 7], [456, 46], [571, 169]], "atoms_Å": "Al 0.000 0.000 0.000; Cl 0.997 0.455 -1.792; Cl 0.917 -1.303 1.369"}}, {"species": "Cl", "name": "chlorine atom", "formula": "Cl", "smiles": "[Cl]", "spin": "doublet", "⟨S²⟩_in_ωB97M-V": 0.752}], "run_times": ["search over shapes, conformers and spins, with the learned potential OrbMol-v2, 2 runs (3 to 4 atoms): 9 to 15 s each on 4 vCPUs (AMD EPYC).", "PBE0-D3(BJ) relaxations and vibrations, in the DFT code, 3 runs (1 to 4 atoms): 5 to 50 s each on 4 vCPUs (AMD EPYC, Intel Xeon).", "single points in four functionals, with PBE0's charges and bond orders, in the DFT code, 3 runs (1 to 4 atoms): 7 to 18 s each on 4 vCPUs (AMD EPYC, Intel Xeon).", "CCSD(T) in a triple-zeta basis, and MP2 in a quadruple-zeta one, in the DFT code (4 atoms): 6 s on 8 vCPUs (AMD EPYC).", "CCSD(T) in a triple-zeta basis, and MP2 in a quadruple-zeta one, in the DFT code, 2 runs (1 to 3 atoms): 4 to 8 s each on 4 vCPUs (AMD EPYC).", "PBE0-D3(BJ) single points of the two unrelaxed fragments, in the DFT code (3 atoms): 3 s on 4 vCPUs (AMD EPYC)."]}